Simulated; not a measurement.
{"formula": "KHoS2", "space_group": "R-3m", "property": "electronic permittivity and Born charges", "method": {"name": "HSE06 perturbation theory, with the ions held, on the structure from r²SCAN+rVV10", "program": "our DFT code", "known_error": "In our tests of HSE06 on 19 crystals without moments, the electronic permittivity was typically 2% from the measured one, and at worst 35% too low, but no tested crystal had 4f in the core."}, "notes": ["The indices and the reflectance, at normal incidence, hold well below the gap and above the vibrations, and the polarisability is by Clausius and Mossotti's relation. A single permittivity is a mean over directions, and the single index and the reflectance follow from the mean electronic permittivity. The principal indices are listed lowest first, and the birefringence is their spread.", "Tensors have x along a and y in the plane of a and b, and a Born tensor is that of the atom at its site's listed position, with a row for each direction of the field.", "The structure's stability wasn't tested in HSE06.", "The remaining notes are on the crystal's structure and ground state.", "Ho is calculated as trivalent, with its 4f electrons held in the core, so their moment and levels are left out. Its PAW file is pslibrary's, regenerated with an added f projector that was set by agreement with VASP.", "The gap in r²SCAN+rVV10 is usually too narrow, but the 4f levels that are left out, above all Pr's and Tb's, can really lie inside a wide gap, and make the real one narrower still."], "caution": "The crystal's structure or ground state is in some doubt; see the notes after the results.", "structure": {"cell": {"a": 3.996, "c": 21.785}, "sites": [["K", "3a", 0, 0, 0], ["Ho", "3b", 0, 0, 0.5], ["S", "6c", 0, 0, 0.2344]], "relaxed_in": "r²SCAN+rVV10", "starting_structure": "a measured one from the Crystallography Open Database"}, "values": {"electronic_permittivity": 4.36, "refractive_index": 2.09, "principal_refractive_indices": [1.933, 2.163, 2.163], "birefringence": 0.23, "reflectance_below_the_gap": 0.124, "electronic_polarisability_Å3_per_formula_unit": 12.7, "electronic_permittivity_tensor": [[4.68, 0, 0], [0, 4.68, 0], [0, 0, 3.74]], "born_charges_e": [{"site": "K", "mean": 1.24, "tensor": [[1.01, 0, 0], [0, 1.01, 0], [0, 0, 1.69]]}, {"site": "Ho", "mean": 3.42, "tensor": [[4.17, 0, 0], [0, 4.17, 0], [0, 0, 1.92]]}, {"site": "S", "mean": -2.33, "tensor": [[-2.59, 0, 0], [0, -2.59, 0], [0, 0, -1.8]]}]}, "ground_state": {"method": "r²SCAN+rVV10", "program": "our DFT code", "energy_above_hull_meV_per_atom": 0, "magnetic_order_without_4f_moments": "none"}, "notes_on_the_results": {"notes": ["The remaining notes are on the crystal's structure and ground state.", "Learned potentials relaxed some other structures of this formula and put them higher, and DFT didn't calculate them, so one may still be lower."]}, "run_times": {"this_property": ["Our DFT code, HSE06 single point (4 atoms, 32 k-points): 9 s on 16 vCPUs (AMD EPYC).", "Our DFT code, HSE06 DFPT permittivity and Born charges with their ground state (4 atoms, 32 k-points, 256-point k-mesh for the field's response in a reduced basis, 400-point k-mesh for the sum of the electric susceptibility, 3×3×3 k-mesh for the exact exchange in that response): 3.1 min on 32 vCPUs (AMD EPYC).", "Together these used 1.7 vCPU-hours."]}}